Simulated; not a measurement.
{"formula": "Cs2Tl3NpO6", "space_group": "C2/m", "property": "spin–orbit splittings at the band edges", "method": {"name": "r²SCAN with spin–orbit coupling", "program": "dft", "known_error": "In our tests on 11 semiconductors with no atom heavier than tellurium, r²SCAN's split-off energies were typically 5% under the measured ones (in Carrier and Wei, arXiv:cond-mat/0403409), while its gaps are usually too narrow, and its spin splittings have had only one test against measurement (Sakano et al., arXiv:1205.3005)."}, "notes": ["The bands, and so the gap, were made self-consistent with spin–orbit coupling, with no atom moved.", "The crystal has an inversion, which with time reversal keeps every level twofold, so no band's spins are split.", "Coordinates of k are in the reciprocal axes of the conventional cell.", "The remaining notes are on the crystal's structure and ground state.", "Where empty 5f levels set the gap, that in r²SCAN can be far narrower than a hybrid functional's, and we haven't tested it against measurement.", "With spin–orbit coupling a gap in r²SCAN is usually too narrow, so it needn't be nearer the real one than the gap without."], "values": {"r²SCAN_gap_without_the_coupling_eV": 1.08, "r²SCAN_gap_with_the_coupling_eV": 0.95, "valence_top_at": "Γ", "conduction_bottom_at": "near k = (0.38, 0.04, −0.33)", "valence_spin_splitting_meV": 0, "valence_spin_splitting_coefficient_α_eV_Å": 0, "conduction_spin_splitting_meV": 0, "conduction_spin_splitting_coefficient_α_eV_Å": 0}, "structure": {"cell": {"a": 6.971, "b": 12.911, "c": 6.358, "beta": 110.04}, "sites": [["Cs", "4g", 0, 0.1762, 0], ["Tl", "2c", 0, 0, 0.5], ["Tl", "4h", 0, 0.3619, 0.5], ["Np", "2b", 0, 0.5, 0], ["O", "4i", 0.3354, 0, 0.2382], ["O", "8j", 0.1823, 0.3935, 0.1806]], "relaxed_in": "r²SCAN", "starting_structure": "a calculated one from the Alexandria database"}, "ground_state": {"method": "r²SCAN", "program": "dft", "energy_above_hull_meV_per_atom": 65, "magnetic_order": "none"}, "notes_on_the_results": {"notes": ["Without the coupling, neither edge is a threefold level that lies clear of the other bands, so no split-off energy is given."]}, "run_times": {"this_property": ["r²SCAN+SOC single point with band energies (12 atoms, 36 k-points, with a search for the band edges over many further k-points): 4.8 min on 16 vCPUs (Intel Xeon)."]}}